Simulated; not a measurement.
{"formula": "IrSn3Ge", "space_group": "C2/m", "property": "Mössbauer parameters", "of": {"nucleus": "193Ir"}, "method": {"name": "r²SCAN", "program": "dft", "known_error": "These runs use's own PAW data, which differ from the ground state's."}, "notes": ["Spin–orbit coupling is left out, which can move the gradients at and beside Ir and Sn. In our tests it moved some heavy elements' by next to nothing, and Bi's in Bi₂Se₃ by over half.", "The remaining notes are on the crystal's structure and ground state.", "r²SCAN puts grey tin, the reference for Sn, about 0.1 eV per atom too far below white tin, the metal (against the real difference in Mehl et al., arXiv:2010.07168). So a metal's formation energy can be about 0.1 eV too high for each Sn atom, as our fit to measured intermetallics also finds, with a wide scatter. That changes its energy above the hull only where elemental Sn is a competing phase."], "values": {"sites": {"Ir": {"isomer_shift_mm_per_s": -0.11, "quadrupole_splitting_mm_per_s": -1.14, "Vzz_1e21_V_per_m2": -7.27, "asymmetry": 0.29, "Vzz_axis": "towards a neighbouring Sn"}}}, "structure": {"cell": {"a": 10.467, "b": 8.504, "c": 6.389, "beta": 127.81}, "sites": [["Ir", "4i", 0.2366, 0, 0.1161], ["Sn", "4i", 0.4464, 0, 0.6784], ["Sn", "8j", 0.2286, 0.1915, 0.7501], ["Ge", "4i", 0.0562, 0, 0.2601]], "relaxed_in": "r²SCAN", "starting_structure": "a calculated one from the Alexandria database"}, "ground_state": {"method": "r²SCAN", "program": "dft", "energy_above_hull_meV_per_atom": 131, "magnetic_order": "none"}, "notes_on_the_results": {"notes": ["The parameters are for atoms at rest. Velocities are for the γ ray of 73 keV. The splitting has the sign of eQVzz, for the ground level's tabulated quadrupole moment Q of +751 mb (Stone, IAEA, INDC(NDS)-0833, 2021).", "By Löwdin's projections in the DFT code, Ir's d orbitals hold 8.13 electrons, and dxy + dx²−y² − (dxz + dyz)/2 − dz² is +0.04, with z along the axis of Vzz. These counts move charge from anions to cations, so they compare only between sites with like neighbours, and to about 0.03 electron. A positive imbalance makes Vzz more positive, but uneven p orbitals, which aren't counted, often outweigh it.", "The isomer shift is against Ir metal, from the density at the nucleus by a straight line that is fitted to the measured shifts of 7 sites. So few sites make the known error itself unsure, and five of them are complex ions, which we calculated in salts of our own choice."]}, "run_times": {"this_property": ["r²SCAN single point with electric field gradients (10 atoms, 1,872 k-points): 2.2 min on 16 vCPUs (Intel Xeon).", "r²SCAN single point with electric field gradients on a coarser k-mesh as a check (10 atoms, 800 k-points): 94 s on 4 vCPUs (Intel Xeon).", "r²SCAN single point (10 atoms, 384 k-points): 17 s on 16 vCPUs (AMD EPYC).", "Together these used 46 vCPU-minutes."]}}